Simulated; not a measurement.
{"formula": "BiMn2O6", "space_group": "P-31m", "property": "orbital make-up of the electronic states", "method": {"name": "r²SCAN+U (U = 1.7 eV on Mn), with Löwdin's projections of the states", "program": "our DFT code", "known_error": "In our tests on eleven compounds of Cr to Ni, VASP's U, which acts on other orbitals than our DFT code's, gave the d states 1 to 9 points more of the valence edge, in one made the lowest empty state another band's, and moved the d states' centre up by up to 0.4 eV and the anion's p down by up to 0.6 in the five where those were compared, while another choice of orbitals often changes a share by 10 to 60% of itself."}, "notes": ["Our DFT code projects the states on free atoms' orbitals, made orthogonal by Löwdin's method, and our own script averages over energy, so counts and shares are approximate.", "A shell's centre is the mean energy of the middle 80% of its filled states, over all its element's atoms, and its marks are the means around their 10% and 90% points. Its count includes its share of the bonds, so a formally empty shell has one too.", "What a shell has below the lowest energy that is counted, as in the 2s bands of N, O and F, is left out, so its count can be short.", "Energies are from the valence-band top, and states are counted down to −12 eV, or −17 for Bi 6s. A shell may have gaps between its marks, so its centre is a mean and needn't be a level. Weight in a distant band can pull a mark far out, and the centre too.", "The U lowers the filled states of the shell that it acts on and raises the empty ones, so these figures depend on its size.", "The shares of the highest filled and the lowest empty state are means over any states that are degenerate with them. Those within 0.3 eV can differ, since a flatter band nearby can outweigh that state.", "The rest of the states lies in shells that aren't named, such as most elements' outer s, or in no orbital, as between the atoms. Most metals' empty p shells aren't projected on, so their neighbours' counts and shares take in part of that weight.", "These states are calculated without spin–orbit coupling, which would split Bi 6p.", "The remaining notes are on the crystal's structure and ground state.", "In our tests on oxides, the gap in r²SCAN with a U missed measured ones by 0.5 eV on average, and was about as often too wide as too narrow.", "r²SCAN+U can choose the wrong magnetic order, or give one to a crystal that really has none."], "caution": "The crystal's structure or ground state is in some doubt; see the notes after the results.", "structure": {"cell": {"a": 4.956, "c": 9.423}, "sites": [["Bi", "1a", 0, 0, 0], ["Bi", "1b", 0, 0, 0.5], ["Mn", "4h", "1/3", "2/3", 0.2579], ["O", "6k", 0.3538, 0, 0.3701], ["O", "6k", 0.3807, 0, 0.8508]], "relaxed_in": "r²SCAN+U (U = 1.7 eV on Mn)", "starting_structure": "a calculated one from the Alexandria database"}, "values": {"filled_shells": {"Bi 6s": {"electrons_per_atom": 1.4, "centre_eV": -8.94, "lower_mark_eV": -10.3, "upper_mark_eV": -1.6}, "Bi 6p": {"electrons_per_atom": 1.1, "centre_eV": -4.83, "lower_mark_eV": -6.7, "upper_mark_eV": -2.4}, "Mn 3d": {"electrons_per_atom": 4.8, "centre_eV": -4.32, "lower_mark_eV": -6.4, "upper_mark_eV": -1.6}, "O 2p": {"electrons_per_atom": 4.9, "centre_eV": -3.3, "lower_mark_eV": -6.0, "upper_mark_eV": -1.1}}, "shares_within_0.3_eV_of_the_valence_band_top_percent": {"O 2p": 67, "Mn 3d": 14, "Bi 6s": 14, "the rest": 4}, "shares_within_0.3_eV_of_the_conduction_band_bottom_percent": {"O 2p": 43, "Mn 3d": 28, "Bi 6s": 20, "Bi 6p": 2, "the rest": 7}, "shares_of_the_highest_filled_state_percent": {"O 2p": 76, "Bi 6s": 18, "the rest": 5}, "shares_of_the_lowest_empty_state_percent": {"O 2p": 40, "Mn 3d": 31, "Bi 6s": 20, "Bi 6p": 2, "the rest": 7}}, "ground_state": {"method": "r²SCAN+U", "program": "our DFT code", "energy_above_hull_meV_per_atom": 0, "magnetic_order": "antiferromagnetic"}, "notes_on_the_results": {"notes": ["The remaining notes are on the crystal's structure and ground state.", "The crystal's relaxation began in space group P-31m with 9 atoms in the primitive cell, and didn't keep that symmetry.", "Against the structure on which the magnetic orders were first compared, the lowest one's relaxation shifts atoms by up to 0.12 Å.", "The electrons with a U may settle in several states, and this is the lowest that a search found in this cell.", "The ground state's band edges weren't searched for again with spin–orbit coupling, so its gap with that may be too wide."]}, "run_times": {"this_property": ["Our DFT code, r²SCAN+U single point with density of states (36 atoms, 147 k-points, 507-point k-mesh for the density of states, spin-polarised): 99 s on 16 vCPUs (AMD EPYC)."]}}